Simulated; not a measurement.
{"formula": "C19H18O", "space_group": "C2", "property": "Bader charges", "method": {"name": "r²SCAN+rVV10, with Bader's analysis of the density", "program": "our DFT code", "known_error": "In our tests on over 100 crystals, our DFT code's and VASP's mean charges of an element differed by 0.01 e in the median, and by about 0.3 e at most, in perchlorates, where our DFT code's match a calculation with all the electrons."}, "notes": ["Sites are numbered by element in the order of the structure's list, and are given only where an element's atoms differ by 0.05 e or more.", "A Bader charge is not an oxidation state: in a salt it's usually smaller, and in an alloy it also counts how the atoms share the space.", "Our own script averages the atoms' charges, and gives any maximum of the density on a bond between two like atoms of a non-metal or metalloid to those atoms.", "The remaining notes are on the crystal's structure and ground state.", "In a crystal of molecules, the gap in r²SCAN+rVV10 was typically 35 to 45% narrower than by G₀W₀ in our tests."], "caution": "The crystal's structure or ground state is in some doubt; see the notes after the results.", "structure": {"cell": {"a": 10.397, "b": 6.24, "c": 10.468, "beta": 100.61}, "sites": [["C", "2a", 0, 0, 0], ["C", "4c", 0.0855, 0.6939, 0.1358], ["C", "4c", 0.1166, 0.4251, 0.3092], ["C", "4c", 0.1103, 0.8828, 0.0814], ["C", "4c", 0.1135, 0.928, 0.6693], ["C", "4c", 0.1732, 0.5629, 0.2287], ["C", "4c", 0.1933, 0.296, 0.4007], ["C", "4c", 0.1711, 0.7973, 0.5882], ["C", "4c", 0.19, 0.0602, 0.7596], ["C", "4c", 0.2375, 0.0006, 0.1112], ["H", "4c", 0.0108, 0.4221, 0.2993], ["H", "4c", 0.014, 0.6343, 0.8862], ["H", "4c", 0.0082, 0.9264, 0.6635], ["H", "4c", 0.1482, 0.193, 0.4633], ["H", "4c", 0.112, 0.6939, 0.5175], ["H", "4c", 0.1434, 0.1558, 0.8242], ["H", "4c", 0.2206, 0.1711, 0.0937], ["H", "4c", 0.1947, 0.4447, 0.9503], ["H", "4c", 0.2152, 0.4786, 0.7877], ["O", "2a", 0, 0.1979, 0]], "relaxed_in": "r²SCAN+rVV10", "starting_structure": "a measured one from the Crystallography Open Database"}, "values": {"mean_charges_e": {"C": 0.01, "H": 0.05, "O": -1.19}, "charges_of_unlike_sites_e": {"C1": 0.96, "C2": -0.04, "C3": -0.05, "C4": -0.03, "C5": -0.05, "C6": -0.01, "C7": -0.04, "C8": -0.05, "C9": -0.05, "C10": -0.03, "H1": 0.05, "H2": 0.07, "H3": 0.05, "H4": 0.06, "H5": 0.05, "H6": 0.07, "H7": 0.06, "H8": 0.04, "H9": 0.02}, "mean_basin_volumes_Å3": {"C": 10.6, "H": 6.1, "O": 17.0}}, "ground_state": {"method": "r²SCAN+rVV10", "program": "our DFT code", "energy_above_hull_meV_per_atom": 167, "magnetic_order": "none"}, "notes_on_the_results": {"notes": ["The remaining notes are on the crystal's structure and ground state.", "The crystal's relaxation moved far from the starting structure.", "Its volume ends 8% smaller than in the measured structure from which it began. The calculation leaves out thermal and zero-point expansion."]}, "run_times": {"this_property": ["Our DFT code, r²SCAN+rVV10 single point with Bader charges (38 atoms, 108 k-points): 14 s on 16 vCPUs (AMD EPYC)."]}}